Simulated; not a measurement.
{"formula": "Zn4SeS3", "space_group": "P-43m", "property": "point defect", "of": {"defect": "Al on Zn's site"}, "method": {"name": "HSE06 supercell at one k-point, with the atoms relaxed from where r²SCAN left them after a search in PBEsol, and corrected for its size, with r²SCAN's changes of energy in a larger supercell of 96 atoms", "program": "VASP 6.6.1, with our DFT code for the band gap and the permittivities, and pydefect 0.10.1 for the correction", "known_error": "Twenty donors' levels were 0.13 eV from measured ones on average, but the eight deeper than 0.1 eV were 0.3 off and the worst 1.2; those tests had no larger supercell and no relaxation in the hybrid."}, "notes": ["Charges from +1 to −1 were calculated, in a supercell of 48 atoms whose images lie 9.5 Å apart. There, at one mean-value k-point, away from Γ, VASP relaxed nine defect structures with PBEsol, and then, with r²SCAN, the best at each charge that the defect held. A relaxation stops, often at its first step in the second functional, once it is predicted to gain under 4 meV more in the first or 8 meV in the second, and that gain is counted. One that runs out of steps may have up to 50 meV left. The size correction (after Kumagai and Oba) uses a static permittivity of 8.8.", "A DX centre isn't ruled out, since the search has missed that deep state of charge −1 in other such donors. Only the nearest neighbours are listed, so longer bonds may be left out.", "The remaining notes are on the crystal's structure and ground state.", "The gap in r²SCAN is typically 20 to 30% too narrow, by our tests."], "caution": "Some of these results are doubtful; see the notes after them.", "structure": {"cell": {"a": 5.459}, "sites": [["Zn", "4e", 0.2563, 0.2563, 0.2563], ["Se", "1a", 0, 0, 0], ["S", "3c", 0, 0.5, 0.5]], "relaxed_in": "r²SCAN", "starting_structure": "an ordered model of a disordered alloy, made by putting other elements into a structure from the Materials Project or the Crystallography Open Database and relaxing it with the learned potential PET-OMat"}, "values": {"host_band_gap_eV": 3.06, "stable_charges": [1, 0], "transition_levels": [{"charges": "+1/0", "above_valence_band_eV": 3.03, "below_conduction_band_eV": 0.03, "kind": "shallow donor"}]}, "ground_state": {"method": "r²SCAN", "program": "our DFT code", "energy_above_hull_meV_per_atom": 8, "magnetic_order": "none"}, "notes_on_the_results": {"notes": ["VASP then relaxed the perfect cell and three of the defect's structures in HSE06, on the same lattice. The perfect cell's atoms moved by up to 0.01 Å, which gained 0.00 eV, and the defect's structures were given the same moves beforehand. The valence-band top is the perfect cell's highest level, moved by r²SCAN's step from its k-point to the true top. The gap of 3.06 eV is HSE06's by our DFT code on r²SCAN's structure, plus the 0.03 eV by which relaxing widened it at the cell's k-point.", "With r²SCAN, VASP also relaxed the states that are stable or nearly so in a larger supercell, of 96 atoms whose images lie 13.4 Å apart, and corrected them likewise. That changed their energies by −0.02 eV at +1 and +0.01 eV at −1. HSE06 wasn't run in that cell, and its energies at those charges are given the same changes.", "As the Fermi level rises through the gap, the defect's charge goes from +1 to 0. (+1/0) is shallow: no deeper state of its electron was found, and a hydrogen-like model with a calculated band mass of 0.19 free-electron masses binds it by roughly 0.034 eV. No negative state was found to be stable in the gap (though the crossing (+1/−1) lies only 0.20 eV inside the conduction band).", "Counting from the valence-band top, the study from r²SCAN's energies, in HSE06's gap of 3.03 eV on r²SCAN's structure, has (+1/0) shallow, about 0.034 eV from the conduction-band bottom by a hydrogen-like model.", "At a charge of +1, it has 3 S at 2.28 Å and 1 Se at 2.38 Å, where Zn had 3 S at 2.35 Å and 1 Se at 2.42 Å.", "At a charge of −1 it can rearrange, but the best such structure that was found misses being stable by 0.43 eV where it comes nearest: it has 3 S at 2.33 Å, 2 Zn at 2.61 to 2.74 Å and 1 Se at 2.70 Å, where Zn had 3 S at 2.35 Å and 1 Se at 2.42 Å, and lies 0.6 Å off the site, and 2 Zn atoms have moved 0.6 to 0.8 Å towards the defect's site.", "The defect's own relaxation in HSE06 gained 0.01 eV at +1, 0.01 eV at 0 and 0.02 eV at −1.", "A shallow level's depth isn't the hybrid's own, since the model takes its mass and permittivity from the study in r²SCAN. HSE06 often makes so wide a gap too narrow, by a few tenths of an eV or, in the widest, by over 2 eV, so levels may lie further from one edge or both than is given, and one just inside the true gap may be missed."]}, "run_times": {"this_property": ["Our DFT code, r²SCAN single point (8 atoms, 54 k-points): 4 s on 4 vCPUs (AMD EPYC).", "Our DFT code, HSE06 single point with band energies (8 atoms, 54 k-points, bands at 1 k-point): 17 s on 16 vCPUs (AMD EPYC).", "Our DFT code, r²SCAN single point with band energies (8 atoms, 108 k-points, bands at 4 k-points): 7 s on 4 vCPUs (AMD EPYC).", "Our DFT code, r²SCAN DFPT Γ-point phonons, permittivity and Born charges with their ground state (8 atoms, 5×5×5 k-mesh, 5×5×5 k-mesh for the density and further k-points of its own for the field's response): 19 s on 16 vCPUs (AMD EPYC).", "pydefect, finite-size charge corrections, 20 runs: 1 to 4 s each on 4 vCPUs, summing to 46 s.", "Its runs, timed or not, include those on the perfect crystal, and the semilocal search for the defect's structures."]}}